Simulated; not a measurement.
{"formula": "Ba2LaSe3", "space_group": "P-3m1", "property": "plasma frequency and Fermi velocity", "method": {"name": "r²SCAN+rVV10", "program": "The DFT code and BoltzTraP2 26.3.1", "known_error": "In our tests on 28 metals, its plasma frequencies missed the measured ones by 13% in the median and were mostly too high, most of all in the magnets Fe and FeSn, at 1.7 and 2.6 times the measured."}, "notes": ["BoltzTraP2 interpolated the bands from 303 irreducible k-points. The sums over the Fermi surface are at 300 K, without spin–orbit coupling. The plasma frequency is Drude's, unscreened. All electrons are taken to have one mean free path λ, which isn't calculated. Correlations that make electrons heavier are left out."], "structure": {"cell": {"a": 4.491, "c": 11.27}, "sites": [["Ba", "2d", "1/3", "2/3", 0.3275], ["La", "1a", 0, 0, 0], ["Se", "1b", 0, 0, 0.5], ["Se", "2d", "1/3", "2/3", 0.8515]], "relaxed_in": "r²SCAN+rVV10", "starting_structure": "a calculated one from the Open Quantum Materials Database"}, "values": {"plasma_frequency_eV": 2.73, "rms_fermi_velocity_1e5_m_per_s": 5.55, "resistivity_times_mean_free_path_1e-16_ohm_m2": 37.3, "lowest_plasma_frequency_eV": 1.47, "highest_plasma_frequency_eV": 3.17, "resistivity_times_mean_free_path_along_best_axis_1e-16_ohm_m2": 27.7, "resistivity_times_mean_free_path_along_worst_axis_1e-16_ohm_m2": 120}, "ground_state": {"method": "r²SCAN+rVV10", "program": "dft", "energy_above_hull_meV_per_atom": 29, "magnetic_order": "none"}, "notes_on_the_results": {"notes": ["The plasma frequency is 3.17 eV in the ab plane and 1.47 along c, with a root mean square of 2.73. On their own k-mesh, these sums have 0.30 states per eV and atom at the Fermi level.", "The resistivity times λ is 27.7 × 10⁻¹⁶ Ω m² in the ab plane and 120 along c, with a harmonic mean of 37.3."]}, "run_times": {"this_property": ["r²SCAN+rVV10 single point with band energies (6 atoms, 243 k-points, bands at 54 k-points): 13 s on 4 vCPUs (AMD EPYC).", "r²SCAN+rVV10 single point with band energies, 4 runs (6 atoms, 243 k-points): from 8 s (bands at 119 k-points) to 13 s (bands at 320 k-points) on 16 vCPUs (AMD EPYC), summing to 40 s.", "BoltzTraP2, band interpolation and Boltzmann transport, 3 runs (6 atoms, 2 bands): from 2 s (54 irreducible k-points) to 3 s (303 irreducible k-points) on 4 vCPUs (Intel Xeon), summing to 7 s.", "Together these used 12 vCPU-minutes."]}}